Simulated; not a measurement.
{"formula": "Ca2Pt2InSn3", "space_group": "Cm", "property": "electric field gradients and quadrupole couplings", "method": {"name": "r²SCAN", "program": "dft", "known_error": "These runs use's own PAW data, which differ from the ground state's."}, "notes": ["The gradients are for atoms at rest. Vzz is the tensor's principal value of largest size. A coupling is the size of eQVzz/h, for the isotope's tabulated quadrupole moment Q (Stone, IAEA, INDC(NDS)-0833, 2021). A site's number counts its element's sites in the structure's order.", "Spin–orbit coupling is left out, which can move the gradients at and beside Pt, In and Sn. In our tests it moved some heavy elements' by next to nothing, and Bi's in Bi₂Se₃ by over half."], "caution": "Some of these results are doubtful; see the notes after them.", "values": {"sites": {"Ca1": {"Vzz_1e21_V_per_m2": 2.43, "asymmetry": 1.0, "isotope": "43Ca", "quadrupole_coupling_size_MHz": 2.39, "highest_NQR_line_MHz": 0.458}, "Ca2": {"Vzz_1e21_V_per_m2": -2.73, "asymmetry": 0.88, "isotope": "43Ca", "quadrupole_coupling_size_MHz": 2.7, "highest_NQR_line_MHz": 0.53}, "Pt1": {"Vzz_1e21_V_per_m2": 5.79, "asymmetry": 0.92, "Vzz_axis": "along c"}, "Pt2": {"Vzz_1e21_V_per_m2": -7.18, "asymmetry": 0.84, "Vzz_axis": "along b"}, "In": {"Vzz_1e21_V_per_m2": 9.23, "asymmetry": 0.13, "isotope": "115In", "quadrupole_coupling_size_MHz": 172, "highest_NQR_line_MHz": 28.7}, "Sn1": {"Vzz_1e21_V_per_m2": 14.0, "asymmetry": 0.28}, "Sn2": {"Vzz_1e21_V_per_m2": 12.1, "asymmetry": 0.43}, "Sn3": {"Vzz_1e21_V_per_m2": 8.55, "asymmetry": 0.57}}}, "structure": {"cell": {"a": 10.909, "b": 4.418, "c": 7.559, "beta": 90.59}, "sites": [["Ca", "2a", 0, 0, 0], ["Ca", "2a", 0.14, 0, 0.4993], ["Pt", "2a", 0.278, 0, 0.9963], ["Pt", "2a", 0.8609, 0, 0.506], ["In", "2a", 0.4296, 0, 0.2974], ["Sn", "2a", 0.4295, 0, 0.7024], ["Sn", "2a", 0.7096, 0, 0.7966], ["Sn", "2a", 0.7152, 0, 0.2051]], "relaxed_in": "r²SCAN", "starting_structure": "a calculated one from the Open Quantum Materials Database"}, "ground_state": {"method": "r²SCAN", "program": "dft", "energy_above_hull_meV_per_atom": 1, "magnetic_order": "none"}, "notes_on_the_results": {"notes": ["By Löwdin's projections in the DFT code, Pt1's d orbitals hold 9.07 electrons, and dxy + dx²−y² − (dxz + dyz)/2 − dz² is +0.08, with z along the axis of Vzz; Pt2's d orbitals hold 9.08 electrons, and dxy + dx²−y² − (dxz + dyz)/2 − dz² is −0.03, with z along the axis of Vzz. These counts move charge from anions to cations, so they compare only between sites with like neighbours, and to about 0.03 electron. A positive imbalance makes Vzz more positive, but uneven p orbitals, which aren't counted, often outweigh it.", "The gradient at Pt1 and Pt2 is what is left of large parts that cancel.", "At Ca1, Ca2, In, Sn1, Sn2 and Sn3, a coarser mesh of k-points may change the gradient by up to a quarter, or by 0.04 × 10²¹ V/m² where it is small.", "We haven't compared a gradient at Pt1 and Pt2 with measurement, so the known error doesn't cover it.", "Where the asymmetry is near 1, Vzz's sign and axis say little."]}, "run_times": {"this_property": ["r²SCAN single point with electric field gradients (8 atoms, 2,160 k-points): 86 s on 16 vCPUs (Intel Xeon).", "r²SCAN single point with electric field gradients on a coarser k-mesh as a check (8 atoms, 960 k-points): 2.2 min on 4 vCPUs (Intel Xeon).", "r²SCAN single point (8 atoms, 540 k-points): 22 s on 16 vCPUs (AMD EPYC).", "Together these used 37 vCPU-minutes."]}}